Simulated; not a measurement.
{"formula": "Li2CuSiS4", "space_group": "Pmn2_1", "property": "magnetic ground state among collinear orders", "method": {"name": "r²SCAN", "program": "dft", "known_error": "On insulators without a U in our tests, it told rightly whether a magnet has a net moment or is an antiferromagnet in 124 of 135, missed measured ordered moments by 0.4 μB on average, and gave an order to 9 of 22 that really have none. Its competing phases and elements may have used any of our builds. Put on one zero, their energies agreed within 0.13 meV per atom in nine of ten, but about one magnetic run in fifty ended in another state."}, "notes": ["The moments are spins alone, and a site's is that within a sphere whose radius is about 0.4 of its atom's shortest bond.", "A label such as S2 counts that element's sites, in the structure's order."], "caution": "Some of these results are doubtful; see the notes after them.", "values": {"magnetic_order": "antiferromagnetic", "kind_of_order_is_decided_in_this_method": false, "net_moment_μB_per_formula_unit": 0.0, "site_moments_μB": {"Cu": [0.39, -0.39], "S2": [0.11, -0.11], "S3": [0.06, -0.06]}, "list_of_orders": [{"order": "spins opposed in half of the Cu–Cu pairs at 5.29 Å, none at 6.49 Å and none at 7.45 Å", "energy_meV_per_magnetic_atom": -0.5}, {"order": "parallel spins", "energy_meV_per_magnetic_atom": 0}, {"order": "the ground state's order (spins opposed in half of the Cu–Cu pairs at 5.29 Å, none at 6.49 Å and all at 7.45 Å)", "energy_meV_per_magnetic_atom": 0.6}, {"order": "spins opposed in half of the Cu–Cu pairs at 5.29 Å, all at 6.49 Å and all at 7.45 Å", "energy_meV_per_magnetic_atom": 1.1}, {"order": "spins opposed in all of the Cu–Cu pairs at 5.29 Å, none at 6.49 Å and none at 7.45 Å", "energy_meV_per_magnetic_atom": 5.6}]}, "structure": {"cell": {"a": 7.488, "b": 6.461, "c": 6.299}, "sites": [["Li", "4b", 0.2556, 0.1695, 0], ["Cu", "2a", 0, 0.341, 0.496], ["Si", "2a", 0, 0.6441, 0.9905], ["S", "2a", 0, 0.3397, 0.8693], ["S", "2a", 0, 0.6475, 0.3298], ["S", "4b", 0.2331, 0.8056, 0.885]], "relaxed_in": "r²SCAN", "starting_structure": "a calculated one from the Alexandria database"}, "ground_state": {"method": "r²SCAN", "program": "dft", "energy_above_hull_meV_per_atom": 69}, "notes_on_the_results": {"notes": ["The lowest orders lie so close that the rougher and the final runs rank them differently, so the kind of order isn't decided.", "By their coarse meshes of k-points, the list's energies can be several meV off.", "Spins are opposed in half of the Cu–Cu pairs at 5.31 Å and in all at 6.30 Å. The spins form alternating (101) layers, 4.8 Å apart.", "This is the lowest state found from 11 collinear starts. The list's distances and energies, per Cu, are from rougher runs with fewer k-points, on the structure relaxed from parallel spins. With the two compared states relaxed and with the full k-points, this state lies 1.7 meV per Cu below parallel spins. The order that is lowest in the list has no final run to set against this one, so the pattern of the opposed spins is in doubt. The list leaves out further states, from +2.2 up.", "Calculated moments can open a gap as narrow as this crystal's in one that is really a metal, as r²SCAN's do in TaSe₂, though a real gap may also be wider."]}}